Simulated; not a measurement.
{"formula": "Y3O2(SeO3)2Cl", "space_group": "Pnma", "property": "orbital make-up of the electronic states", "method": {"name": "r²SCAN, with Löwdin's projections of the states", "program": "our DFT code", "known_error": "In our tests on 61 crystals, our DFT code and VASP agreed within 0.05 eV on a centre and 1 point on a share nine times in ten, but another choice of orbitals often changes a share by 10 to 60% of itself, and typically moves a centre by 0.1 eV, or by 0.3 for an early metal's d and 0.7 for a metal's p."}, "notes": ["Our DFT code projects the states on free atoms' orbitals, made orthogonal by Löwdin's method, and our own script averages over energy, so counts and shares are approximate.", "A shell's centre is the mean energy of the middle 80% of its filled states, over all its element's atoms, and its marks are the means around their 10% and 90% points. Its count includes its share of the bonds, so a formally empty shell has one too.", "What a shell has below the lowest energy that is counted, as in the 2s bands of N, O and F, is left out, so its count can be short.", "Energies are from the valence-band top, and states are counted down to −12 eV. A shell may have gaps between its marks, so its centre is a mean and needn't be a level. Weight in a distant band can pull a mark far out, and the centre too.", "The shares of the highest filled and the lowest empty state are means over any states that are degenerate with them. Those within 0.3 eV can differ, since a flatter band nearby can outweigh that state.", "The rest of the states lies in shells that aren't named, such as most elements' outer s, or in no orbital, as between the atoms. Most metals' empty p shells aren't projected on, so their neighbours' counts and shares take in part of that weight.", "The d shell of Y is wide enough to take in part of the neighbours' states, so its weight in the filled states can be too high.", "These states are calculated without spin–orbit coupling, which would split Se 4p.", "The remaining notes are on the crystal's structure and ground state.", "The gap in r²SCAN is typically 20 to 30% too narrow, by our tests."], "structure": {"cell": {"a": 5.497, "b": 14.66, "c": 11.015}, "sites": [["Y", "4c", 0.0572, 0.25, 0.1466], ["Y", "8d", 0.0693, 0.068, 0.3572], ["Se", "8d", 0.0876, 0.6074, 0.1238], ["Cl", "4c", 0.0744, 0.25, 0.4773], ["O", "8d", 0.0763, 0.1358, 0.9983], ["O", "8d", 0.081, 0.0213, 0.8112], ["O", "8d", 0.1803, 0.0454, 0.5578], ["O", "8d", 0.1908, 0.6531, 0.744]], "relaxed_in": "r²SCAN", "starting_structure": "a calculated one from the Materials Project"}, "values": {"filled_shells": {"Y 4d": {"electrons_per_atom": 1.2, "centre_eV": -2.51, "lower_mark_eV": -5.3, "upper_mark_eV": -1.0}, "Se 4p": {"electrons_per_atom": 2.1, "centre_eV": -4.79, "lower_mark_eV": -6.0, "upper_mark_eV": -1.1}, "Cl 3p": {"electrons_per_atom": 5.5, "centre_eV": -1.73, "lower_mark_eV": -3.0, "upper_mark_eV": -0.6}, "O 2p": {"electrons_per_atom": 4.9, "centre_eV": -2.26, "lower_mark_eV": -5.5, "upper_mark_eV": -0.6}}, "shares_within_0.3_eV_of_the_valence_band_top_percent": {"O 2p": 77, "Se 4p": 8, "Cl 3p": 4, "Y 4d": 2, "the rest": 9}, "shares_within_0.3_eV_of_the_conduction_band_bottom_percent": {"Se 4p": 42, "Y 4d": 21, "O 2p": 17, "the rest": 20}, "shares_of_the_highest_filled_state_percent": {"O 2p": 79, "Se 4p": 9, "Y 4d": 1, "Cl 3p": 1, "the rest": 10}, "shares_of_the_lowest_empty_state_percent": {"Se 4p": 42, "Y 4d": 24, "O 2p": 16, "the rest": 17}}, "ground_state": {"method": "r²SCAN", "program": "our DFT code", "energy_above_hull_meV_per_atom": 0, "magnetic_order": "none"}, "run_times": {"this_property": ["Our DFT code, r²SCAN single point with density of states (56 atoms, 45 k-points, 200-point k-mesh for the density of states): 2.3 min on 16 vCPUs (AMD EPYC)."]}}